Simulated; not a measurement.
{"formula": "CaHfGe2O7", "space_group": "C2", "property": "piezoelectric response", "method": {"name": "r²SCAN, from the Berry phases and stresses of strained cells, the Born charges and the vibrations at Γ, at 0 K", "program": "dft", "known_error": "In our tests of r²SCAN on three crystals like wurtzite, d₃₃ was 2 to 20% from the measured one, and a soft crystal's coefficients, or those whose electrons' and atoms' parts largely cancel, can be much further off."}, "notes": ["The coefficients are the independent ones of one domain, in Voigt's notation, with x along a and y in the plane of a and b. e is for a held strain, and d for a free crystal. Both change sign in the inverted crystal.", "The values leave out spin–orbit coupling.", "The remaining notes are on the crystal's structure and ground state.", "The gap in r²SCAN is typically 20 to 30% too narrow, by our tests."], "values": {"largest_longitudinal_e_C_per_m2": null, "largest_longitudinal_d_pC_per_N": null, "largest_shear_d_pC_per_N": null, "size_of_hydrostatic_d_pC_per_N": null, "largest_longitudinal_g_mV_m_per_N": null, "largest_thickness_coupling_k2_percent": null, "largest_shear_thickness_coupling_k2_percent": null, "largest_clamped_film_e31f_C_per_m2": null, "largest_harvesting_figure_GPa": null, "e_C_per_m2": null, "d_pC_per_N": null}, "structure": {"cell": {"a": 6.995, "b": 8.765, "c": 4.871, "beta": 101.55}, "sites": [["Ca", "2a", 0, 0, 0], ["Hf", "2a", 0, 0.6055, 0], ["Ge", "4c", 0.2196, 0.2814, 0.42], ["O", "2b", 0, 0.2098, 0.5], ["O", "4c", 0.1109, 0.7907, 0.2673], ["O", "4c", 0.1874, 0.4514, 0.2303], ["O", "4c", 0.2299, 0.6336, 0.7959]], "relaxed_in": "r²SCAN", "starting_structure": "a calculated one from the Open Quantum Materials Database"}, "ground_state": {"method": "r²SCAN", "program": "dft", "energy_above_hull_meV_per_atom": 0, "magnetic_order": "none"}, "notes_on_the_results": {"notes": ["No reliable coefficients were found. With the atoms free, the lowest eigenvalue of the elastic constants, which counts a shear's constant twice, is −19.9 GPa. That rests on the vibration at 42 cm⁻¹, a small error in which would change it greatly, so the calculation can't tell whether the crystal is mechanically stable. The lowest eigenvalue belongs to a strain in the proportions ε₄ = 1, ε₆ = −0.5, with x along a and y in the plane of a and b. What the strained cells gave in r²SCAN follows. Those numbers are for a cell that is held in this shape, and don't count as results. Elastic constants, with the atoms free and no field: C₁₁ = 224, C₁₂ = 86.9, C₁₃ = 106, C₂₂ = 178, C₂₃ = 114, C₃₃ = 211, C₄₄ = 4.9, C₅₅ = 80.0, C₆₆ = 52.5, C₁₅ = −8.9, C₂₅ = 39.7, C₃₅ = 24.1 and C₄₆ = 30.5 GPa. Piezoelectric stress coefficients, with x along a and y in the plane of a and b: e₁₄ = 2.29, e₁₆ = −0.07, e₂₁ = −0.06, e₂₂ = −0.27, e₂₃ = −0.34, e₂₅ = 0.13, e₃₄ = −2.82 and e₃₆ = 0.38 C/m²."]}, "run_times": {"this_property": ["r²SCAN DFPT Γ-point phonons, permittivity and Born charges with their ground state (11 atoms, 75 k-points, further k-points of its own for the field's response): 30 s on 16 vCPUs (AMD EPYC).", "r²SCAN single point with Berry-phase polarisation, 9 runs (11 atoms, 5×5×5 k-mesh): 13 to 23 s each on 4 vCPUs (AMD EPYC), summing to 2.6 min.", "Together these used 18 vCPU-minutes."]}}